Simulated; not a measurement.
{"subject": "SiGe with P on 6.25% of the Ge sites (1.5×10²¹ cm⁻³)", "series": ["Dopants on 6.25% of the Ge sites of SiGe (1.5×10²¹ cm⁻³)", "P on Ge in SiGe"], "host": {"name": "SiGe", "space_group": "F-43m", "conventional_vectors_ang": {"a": [5.547, 0.0, 0.0], "b": [0.0, 5.547, 0.0], "c": [0.0, 0.0, 5.547]}, "about": "Its lattice was relaxed beforehand in our DFT code, with r²SCAN. It's an ordered model of an alloy whose real crystals are usually disordered.", "conduction_edge_at": "0.83 of the way from Γ to X", "valence_edge_at": "Γ"}, "cell": {"about": "One neutral dopant in a periodic cell with the undoped lattice, so the dopants form an ordered array, all of them substitutional, with no pairs, clusters or compensating defects. It doesn't show whether so much can be dissolved, or how much of it would be active in a real sample. In particular, one neutral dopant can't form a negative DX centre by taking another's electron.", "formula": "Ge15Si16P", "nearest_dopants_apart_ang": 9.6, "vectors_ang": [[-5.547, 5.547, 5.547], [5.547, -5.547, 5.547], [5.547, 5.547, -5.547]]}, "structure": {"method": "r²SCAN in VASP 6.6.1 (our patched build), on a k-mesh of 3×3×3, through Γ, with our own optimiser. PBEsol first relaxed 6 starts with no symmetry in a cell of 64 atoms: the dopant on its site, with its neighbours moved out or in, with a bond broken in either of two ways, and shaken. r²SCAN then relaxed the lowest few there, each with the symmetry that it nearly had, and the best once more with no symmetry and a bond stretched. The lowest, and up to three others that might be lower at this concentration, were then relaxed in this cell. A form with less symmetry is taken only if it's lower by about 0.03 eV. In r²SCAN, a dopant whose valence differs from the replaced atom's began with a moment, and unless one is given lost it, or was lower without it. A hybrid's own relaxation, which wasn't run, might trap a carrier that this leaves free.", "site": "Ge site, beside 4 Si", "point_group": "-43m", "keeps_the_site's_symmetry": true, "dopant's_move_ang": 0.0, "bonds_ang": ["Si 2.352", "Si 2.352", "Si 2.352", "Si 2.352"], "the_replaced_atom's_bonds_ang": ["Si 2.402", "Si 2.402", "Si 2.402", "Si 2.402"], "atoms_near_the_dopant_ang": ["P 0.000 0.000 0.000", "Si 1.358 -1.358 -1.358", "Si -1.358 -1.358 1.358", "Si -1.358 1.358 -1.358", "Si 1.358 1.358 1.358", "Ge 0.018 -2.761 2.761", "Ge 0.018 2.761 -2.761", "Ge -2.761 0.018 2.761", "Ge 2.761 2.761 -0.018", "Ge 2.761 -0.018 2.761", "Ge -2.761 2.761 0.018", "Ge -0.018 2.761 2.761", "Ge -0.018 -2.761 -2.761", "Ge 2.761 0.018 -2.761", "Ge 2.761 -2.761 0.018", "Ge -2.761 -0.018 -2.761", "Ge -2.761 -2.761 -0.018"]}, "lattice_strain": {"method": "r²SCAN in VASP 6.6.1 (our patched build): the doped cell's stress, less the undoped cell's and corrected for the plane waves' cutoff and the forces left on its atoms, over the host's stiffness. This is the strain that would free the cell, to first order, averaged over the dopant's orientations. It includes the free carriers' own effect. The bands below are at the undoped lattice, and the gap's further change is the undoped host's under this strain, in r²SCAN.", "known_error": "Against measured lattices, for 17 dopants in Si, Ge, diamond, GaAs, GaSb and two oxides, the median error in the strain over the dopants' density was 0.25 Å³, or 9%, with every sign right, which passed our check. In those oxides, Nb's in SrTiO₃ was 1% too large, and Sn's in In₂O₃ 37% too small. It has no layered host. ", "mean_linear_strain_percent": -0.355, "linear_strain_over_the_dopants'_density_ang3": -2.42, "gap's_further_change_eV": -0.016}, "bands": {"method": "Each method is a self-consistent run in VASP 6.6.1 (our patched build) on the structure above, with a Gaussian smearing of 0.08 eV and no spin–orbit coupling. Our own script unfolds its orbitals by projecting them on the host's Bloch states. A doped cell's band edge is where most of the weight of the host's edge state has gone, so the dopant's own states may lie in the gap beyond it. Where the dopant splits degenerate states, an edge or valley is the mean of those that fold onto one k-point of the cell. Changes are from the same cell with no dopant, and an edge's own shift is against the mean potential at the cores of the host's atoms beyond the dopant's neighbours. A share on an atom is that of the weight within all the atoms' spheres. Carriers count as free where over half of their orbital (or 35%, if that gives a whole number of them) lies on the host's few states nearest the edge, or nearly all on its nearest dozen, and the edge itself holds some. Two filled orbitals that share one such state evenly count as one. The plane waves reach 330 eV, with the PAW files Ge_GW, P_GW and Si_GW. The undoped host's Fermi surface for that many carriers comes from fine k-meshes of its primitive cell, in the same method, at 0 K, and gives the rigid bands' values. The unfolded band's shift and slope at 4 pairs of k-points then give the values with the dopant, and those with the same carriers in a uniform background in its place. Those points lie away from the array's Bragg planes, on HSE06's surface for the nearest of 0.5, 1, 2 or 3 carriers in the cell. An ordered array also slows an orbital just by mixing in the host's states that it folds nearby, as a random alloy wouldn't. So the slope is divided by that which the same mixture of up to 14 of the nearest would have in the rigid bands. The Fermi level and the edges keep the array's repulsion between those states, except among nearly level ones, whose mean is taken. The optical mass is ne²/ε₀ωp², with ωp unscreened, so a measured plasma edge lies lower by about √ε∞. It has no enhancement by phonons. None of these functionals has the carriers' dynamical screening, which narrows a real doped crystal's gap, and only the hybrid has part of their exchange. The array folds host states near the conduction edge onto each other, and the dopant's self-consistent potential mixes them. The scattering potential is the root-mean-square matrix element between those that first become nearly level, about 0.07 eV from the edge and 1.13 Å⁻¹ apart, times the cell's volume. Where a second band is nearly level at the same wavevector, the mean includes the element with it too, which may be zero by symmetry. In the Born approximation the rate of scattering between them goes as its square. It isn't a mobility, and says nothing of scattering between other states. It's left out where the dopant mixes them strongly with further levels.", "known_error": "The masses missed our check against measured plasma energies: for 10 pairs of host and dopant, HSE06's median error was 32%, and the meta-GGAs' 19 to 34%. In HSE06, Mo in In₂O₃ got no mass, and counts as a miss. P in Ge was within 1%, Sn in In₂O₃ about 10% too light, C in GaAs 45% too heavy, and Nb in SrTiO₃ 65% too light. Two labs' masses for Al in ZnO themselves differ by a factor of 1.8. The rise of the absorption edge, or of the Fermi level over the valence edge, missed our check: for 10 donors in oxides and GaN, HSE06's was always above the measured one, by a median of 0.24 eV, or 82%, and the meta-GGAs' by 0.23 to 0.29 eV. It had the right order in 39 of the 41 pairs of one lab's samples that differ by over 0.05 eV. The gap's narrowing by carriers missed our check: for Si in β-Ga₂O₃ and Zn in GaAs, HSE06 gave only about 12% of that inferred from measurements, and the meta-GGAs about 5%. In our tests on F in ZnO and Al in Si, a cutoff of 620 eV with finer grids moved the meta-GGAs' change of gap, Fermi level and mass by at most 1%. For Al in 54 atoms of Si, a finer k-mesh moved HSE06's by 3%, 1% and under 1%. The array's shape matters. For 147 dopants in two shapes of cell, scaled to one concentration, r²SCAN's change of gap differed by a median of 0.012 eV (28% of it), and for one in ten by over 0.04 eV, or more than its own size. Between two shapes of cell, for 120 donors and acceptors in r²SCAN, the dopant's effect on the Fermi level differed by a median of 0.006 eV (2% of its depth), and for one in ten by over 0.04 eV (9%). Its effect on the mass differed by under 4% of the mass for nine in ten. ", "HSE06, a screened hybrid": {"k_mesh": "2×2×2, shifted off Γ", "spin": "It was run without spin.", "outcome": "Each dopant gives 1 free electron to the host's conduction band, or 1.5×10²¹ cm⁻³.", "undoped_gap_eV": 1.091, "gap_change_eV": -0.025, "conduction_edge": {"shift_eV": -0.138, "weight_kept_percent": 97, "on_the_dopant_percent": 5.6}, "valence_edge": {"shift_eV": -0.113, "weight_kept_percent": 97, "on_the_dopant_percent": 2.3}, "next_valleys": [{"band": "conduction", "at": "L", "from_the_edge_when_undoped_eV": 0.426, "change_eV": -0.005}], "free_electrons": {"with_the_dopant": {"fermi_level_above_the_conduction_edge_eV": 0.361, "fermi_level_above_the_valence_edge_eV": 1.427, "optical_mass_in_electron_masses": 0.381, "unscreened_plasma_energy_eV": 2.3}, "undoped_in_a_uniform_background": {"gap_change_eV": -0.057, "fermi_level_above_the_conduction_edge_eV": 0.376, "optical_mass_in_electron_masses": 0.372, "unscreened_plasma_energy_eV": 2.33}, "undoped_with_rigid_bands": {"fermi_level_above_the_conduction_edge_eV": 0.37, "optical_mass_in_electron_masses": 0.378, "unscreened_plasma_energy_eV": 2.31, "states_at_the_fermi_level_per_eV_cm3": 6.8e+21}}, "band_at_the_fermi_surface": {"slope_over_the_undoped_band's": 0.99, "at_each_pair_of_k_points": [1.01, 0.99, 0.99, 0.99], "with_only_the_seven_nearest_put_down_to_the_array": 0.98, "with_the_array's_own_slowing": 0.96, "weight_kept_percent": 94, "on_the_dopant_percent": 6.4, "mostly_in_its_shell": "s", "on_the_replaced_atom_when_undoped_percent": 3.3}, "scattering_potential_for_electrons_eV_ang3": 14.0}, "r²SCAN, a meta-GGA": {"k_mesh": "6×6×6, shifted off Γ", "spin": "It was run without spin.", "outcome": "Each dopant gives 1 free electron to the host's conduction band, or 1.5×10²¹ cm⁻³.", "undoped_gap_eV": 0.774, "gap_change_eV": 0.006, "conduction_edge": {"shift_eV": -0.11, "weight_kept_percent": 97, "on_the_dopant_percent": 5.7}, "valence_edge": {"shift_eV": -0.116, "weight_kept_percent": 97, "on_the_dopant_percent": 2.3}, "next_valleys": [{"band": "conduction", "at": "L", "from_the_edge_when_undoped_eV": 0.421, "change_eV": -0.026}], "free_electrons": {"with_the_dopant": {"fermi_level_above_the_conduction_edge_eV": 0.344, "fermi_level_above_the_valence_edge_eV": 1.124, "optical_mass_in_electron_masses": 0.399, "unscreened_plasma_energy_eV": 2.25}, "undoped_in_a_uniform_background": {"gap_change_eV": -0.017, "fermi_level_above_the_conduction_edge_eV": 0.361, "optical_mass_in_electron_masses": 0.39, "unscreened_plasma_energy_eV": 2.28}, "undoped_with_rigid_bands": {"fermi_level_above_the_conduction_edge_eV": 0.359, "optical_mass_in_electron_masses": 0.391, "unscreened_plasma_energy_eV": 2.27, "states_at_the_fermi_level_per_eV_cm3": 6.9e+21}, "rigid_bands'_change_with_spin_orbit_coupling": {"fermi_level's_depth_eV": 0.0, "optical_mass_percent": 0}}, "band_at_the_fermi_surface": {"slope_over_the_undoped_band's": 0.98, "at_each_pair_of_k_points": [0.98, 0.97, 0.98, 0.98], "with_only_the_seven_nearest_put_down_to_the_array": 0.97, "with_the_array's_own_slowing": 0.95, "weight_kept_percent": 94, "on_the_dopant_percent": 6.7, "mostly_in_its_shell": "s", "on_the_replaced_atom_when_undoped_percent": 3.2}, "scattering_potential_for_electrons_eV_ang3": 13.0}, "TASK, a meta-GGA made for band gaps": {"k_mesh": "6×6×6, shifted off Γ", "spin": "It was run without spin.", "outcome": "Each dopant gives 1 free electron to the host's conduction band, or 1.5×10²¹ cm⁻³.", "undoped_gap_eV": 1.105, "gap_change_eV": -0.022, "conduction_edge": {"shift_eV": -0.146, "weight_kept_percent": 97, "on_the_dopant_percent": 5.9}, "valence_edge": {"shift_eV": -0.125, "weight_kept_percent": 97, "on_the_dopant_percent": 2.3}, "next_valleys": [{"band": "conduction", "at": "L", "from_the_edge_when_undoped_eV": 0.541, "change_eV": -0.01}], "free_electrons": {"with_the_dopant": {"fermi_level_above_the_conduction_edge_eV": 0.356, "fermi_level_above_the_valence_edge_eV": 1.44, "optical_mass_in_electron_masses": 0.388, "unscreened_plasma_energy_eV": 2.28}, "undoped_in_a_uniform_background": {"gap_change_eV": -0.048, "fermi_level_above_the_conduction_edge_eV": 0.376, "optical_mass_in_electron_masses": 0.378, "unscreened_plasma_energy_eV": 2.31}, "undoped_with_rigid_bands": {"fermi_level_above_the_conduction_edge_eV": 0.369, "optical_mass_in_electron_masses": 0.381, "unscreened_plasma_energy_eV": 2.3, "states_at_the_fermi_level_per_eV_cm3": 6.4e+21}}, "band_at_the_fermi_surface": {"slope_over_the_undoped_band's": 0.98, "at_each_pair_of_k_points": [0.99, 0.98, 0.98, 0.99], "with_only_the_seven_nearest_put_down_to_the_array": 0.97, "with_the_array's_own_slowing": 0.95, "weight_kept_percent": 94, "on_the_dopant_percent": 6.9, "mostly_in_its_shell": "p", "on_the_replaced_atom_when_undoped_percent": 3.2}, "scattering_potential_for_electrons_eV_ang3": 7.0}, "LAK, a meta-GGA made for gaps and bonding": {"k_mesh": "6×6×6, shifted off Γ", "spin": "It was run without spin.", "outcome": "Each dopant gives 1 free electron to the host's conduction band, or 1.5×10²¹ cm⁻³.", "undoped_gap_eV": 1.112, "gap_change_eV": 0.004, "conduction_edge": {"shift_eV": -0.114, "weight_kept_percent": 97, "on_the_dopant_percent": 6.2}, "valence_edge": {"shift_eV": -0.119, "weight_kept_percent": 97, "on_the_dopant_percent": 2.1}, "next_valleys": [{"band": "conduction", "at": "L", "from_the_edge_when_undoped_eV": 0.45, "change_eV": -0.028}], "free_electrons": {"with_the_dopant": {"fermi_level_above_the_conduction_edge_eV": 0.331, "fermi_level_above_the_valence_edge_eV": 1.446, "optical_mass_in_electron_masses": 0.414, "unscreened_plasma_energy_eV": 2.21}, "undoped_in_a_uniform_background": {"gap_change_eV": -0.008, "fermi_level_above_the_conduction_edge_eV": 0.348, "optical_mass_in_electron_masses": 0.404, "unscreened_plasma_energy_eV": 2.24}, "undoped_with_rigid_bands": {"fermi_level_above_the_conduction_edge_eV": 0.348, "optical_mass_in_electron_masses": 0.404, "unscreened_plasma_energy_eV": 2.24, "states_at_the_fermi_level_per_eV_cm3": 7e+21}}, "band_at_the_fermi_surface": {"slope_over_the_undoped_band's": 0.98, "at_each_pair_of_k_points": [0.98, 0.97, 0.98, 0.98], "with_only_the_seven_nearest_put_down_to_the_array": 0.96, "with_the_array's_own_slowing": 0.94, "weight_kept_percent": 93, "on_the_dopant_percent": 7.2, "mostly_in_its_shell": "s", "on_the_replaced_atom_when_undoped_percent": 3.3}, "scattering_potential_for_electrons_eV_ang3": 15.0}, "agreement": "The methods agree on the number of free carriers. At the undoped lattice the gap narrows in HSE06 and TASK, and changes by no more than 0.01 eV in r²SCAN and LAK. Against the rigid bands', the optical mass changes by no more than 8% in HSE06, r²SCAN, TASK and LAK."}, "run_times": ["PBEsol relaxation of a doped cell in VASP, 6 runs (64 atoms): 213 to 397 s each on 8 vCPUs (AMD EPYC, Intel Xeon).", "r²SCAN relaxation of a doped cell in VASP (64 atoms): 662 s on 16 vCPUs (AMD EPYC).", "r²SCAN relaxation of a doped cell in VASP (64 atoms): 1,014 s on 32 vCPUs (AMD EPYC).", "r²SCAN relaxation of a doped cell in VASP (32 atoms): 353 s on 8 vCPUs (AMD EPYC).", "r²SCAN bands of the doped cell in VASP (32 atoms): 656 s on 8 vCPUs (AMD EPYC).", "r²SCAN stress of the doped cell in VASP (32 atoms): 499 s on 8 vCPUs (AMD EPYC).", "r²SCAN stress of the undoped cell in VASP (32 atoms): 295 s on 8 vCPUs (AMD EPYC).", "r²SCAN bands of the undoped cell in VASP (32 atoms): 483 s on 8 vCPUs (AMD EPYC).", "r²SCAN bands of the undoped cell with carriers in a uniform background in VASP (32 atoms): 500 s on 8 vCPUs (AMD EPYC).", "TASK bands of the doped cell in VASP (32 atoms): 286 s on 8 vCPUs (Intel Xeon).", "TASK bands of the undoped cell in VASP (32 atoms): 493 s on 8 vCPUs (AMD EPYC).", "TASK bands of the undoped cell with carriers in a uniform background in VASP (32 atoms): 432 s on 8 vCPUs (AMD EPYC).", "LAK bands of the doped cell in VASP (32 atoms): 465 s on 8 vCPUs (AMD EPYC).", "LAK bands of the undoped cell in VASP (32 atoms): 402 s on 8 vCPUs (AMD EPYC).", "LAK bands of the undoped cell with carriers in a uniform background in VASP (32 atoms): 445 s on 8 vCPUs (AMD EPYC).", "HSE06 bands of the doped cell in VASP (32 atoms): 568 s on 16 vCPUs (AMD EPYC).", "HSE06 bands of the undoped cell in VASP (32 atoms): 467 s on 16 vCPUs (Intel Xeon).", "HSE06 bands of the undoped cell with carriers in a uniform background in VASP (32 atoms): 527 s on 16 vCPUs (AMD EPYC)."]}